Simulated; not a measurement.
{"formula": "Cs2Li2RhO4", "space_group": "Immm", "property": "band gap", "method": {"name": "HSE06, without phonons or spin–orbit coupling", "program": "dft", "known_error": "In our one test on a magnet of a 4d or 5d metal HSE06's gap was about 2 eV wider than the measured one, and in 44 magnetic insulators of 3d metals it missed by 0.7 eV on average."}, "notes": ["Whether the gap is direct is judged in the zone of the magnetic cell, which is twice as large as the crystal's primitive cell and folds its bands.", "An atomic sphere holds only a third to three quarters of a 4d or 5d ion's spin.", "The remaining notes are on the crystal's structure and ground state.", "r²SCAN can choose the wrong magnetic order, or give one to a crystal that really has none."], "caution": "Some of these results are doubtful; see the notes after them.", "structure": {"cell": {"a": 3.501, "b": 6.233, "c": 13.296}, "sites": [["Cs", "4i", 0, 0, 0.3596], ["Li", "4i", 0, 0, 0.1215], ["Rh", "2b", 0, 0.5, 0.5], ["O", "4g", 0, 0.1975, 0], ["O", "4j", 0.5, 0, 0.1497]], "relaxed_in": "r²SCAN", "starting_structure": "a calculated one from the Alexandria database"}, "values": {"band_gap_eV": 1.82, "gap_type": "indirect", "least_direct_gap_eV": 1.87, "sizes_of_the_largest_moments_within_atomic_spheres_μB": {"Rh": 0.52, "O": 0.17}}, "ground_state": {"method": "r²SCAN", "program": "dft", "energy_above_hull_meV_per_atom": 63, "band_gap_eV": 0.4, "magnetic_order": "antiferromagnetic"}, "notes_on_the_results": {"notes": ["HSE06 can hold up moments and open a false gap in a compound of a 4d or 5d metal that is really a metal, as many ruthenates and molybdates are.", "The remaining notes are on the crystal's structure and ground state.", "The crystal's relaxation began in space group C2/m with 9 atoms in the primitive cell, and ended within 0.03 Å of the higher symmetry of space group Immm.", "The ground state leaves out spin–orbit coupling, which is strong on Rh, and can change or remove the moments, and with them the order and any gap."]}, "run_times": {"this_property": ["HSE06 single point with band energies (18 atoms, 36 k-points, bands at 6 k-points, spin-polarised): 31 s on 16 vCPUs (Intel Xeon)."]}}